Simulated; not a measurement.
{"formula": "Ca2CuAuN", "space_group": "P2_1/m", "property": "Bader charges", "method": {"name": "r²SCAN, with Bader's analysis of the density", "program": "our DFT code", "known_error": "In our tests on over 100 crystals, our DFT code's and VASP's mean charges of an element differed by 0.01 e in the median, and by about 0.3 e at most, in perchlorates, where our DFT code's match a calculation with all the electrons."}, "notes": ["A Bader charge is not an oxidation state: in a salt it's usually smaller, and in an alloy it also counts how the atoms share the space.", "Our own script averages the atoms' charges, and gives any maximum of the density on a bond between two like atoms of a non-metal or metalloid to those atoms.", "Electrons between the atoms, as in an electride, count as an atom's unless the density has a maximum there.", "The values leave out spin–orbit coupling."], "structure": {"cell": {"a": 6.781, "b": 3.745, "c": 8.115, "beta": 108.14}, "sites": [["Ca", "2e", 0.1829, 0.25, 0.3695], ["Ca", "2e", 0.1903, 0.25, 0.9669], ["Cu", "2e", 0.5419, 0.25, 0.7556], ["Au", "2e", 0.7126, 0.25, 0.3083], ["N", "2e", 0.8291, 0.25, 0.832]], "relaxed_in": "r²SCAN", "starting_structure": "a calculated one from the Alexandria database"}, "values": {"mean_charges_e": {"Ca": 1.44, "Cu": 0.04, "Au": -1.16, "N": -1.76}, "mean_basin_volumes_Å3": {"Ca": 13.7, "Cu": 18.4, "Au": 34.4, "N": 17.8}}, "ground_state": {"method": "r²SCAN", "program": "our DFT code", "energy_above_hull_meV_per_atom": 86, "magnetic_order": "none"}, "run_times": {"this_property": ["Our DFT code, r²SCAN single point with Bader charges (10 atoms, 432 k-points): 18 s on 16 vCPUs (Intel Xeon)."]}}